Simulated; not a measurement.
{"formula": "K4BaSi3O9", "space_group": "Ama2", "property": "Pockels effect", "method": {"name": "r²SCAN perturbation theory for χ⁽²⁾, the Raman tensors, the Born charges and the vibrations at Γ, in a clamped cell at 0 K and at low optical frequency", "program": "The DFT code, with our own scripts for combining those by Veithen, Gonze and Ghosez's formula", "known_error": "In our tests on ten bulk crystals with gaps over 1.5 eV in r²SCAN, a main entry was typically 16% from the measured one and 0.6 to 1.3 times it, but three or four times off against films of AlN and GaN, and other entries were rougher."}, "notes": ["r is in Voigt's notation, with x, y and z along a, b and c. Symmetry gives the entries that aren't listed, and all change sign in the inverted crystal.", "Each largest value is over all polarisations of the light and directions of the field. The field's sense, which isn't given, is the one that makes r positive, and its parts' signs follow that.", "A field E changes the refractive index n by −n³rE/2.", "The remaining notes are on the crystal's structure and ground state.", "The gap in r²SCAN is typically 20 to 30% too narrow, by our tests."], "values": {"largest_r_pm_per_V": 1.04, "largest_n3r_pm_per_V": 4.28, "largest_n3r_over_the_permittivity_along_the_field_pm_per_V": 0.57, "of_the_largest_r": {"light_polarised": "along c", "field": "along c", "electrons_part_pm_per_V": 0.37, "ions_part_pm_per_V": 0.67, "clamped_permittivity_along_the_field": 7.54, "vibrations_that_give_most": [{"frequency_cm-1": 105, "part_pm_per_V": -0.29, "kinetic_energy": "94% on K"}, {"frequency_cm-1": 173, "part_pm_per_V": 0.25, "kinetic_energy": "56% on K, 29% on O and 11% on Si"}]}, "r_pm_per_V": {"r33": 1.04, "r13": -0.61, "r23": -0.56, "r51": -0.45, "r42": -0.4}, "electrons_parts_pm_per_V": {"r33": 0.37, "r13": -0.13, "r23": -0.04, "r51": -0.13, "r42": -0.04}, "ions_parts_pm_per_V": {"r33": 0.67, "r13": -0.48, "r23": -0.52, "r51": -0.32, "r42": -0.36}, "refractive_indices_for_light_polarised": {"along a": 1.603, "along b": 1.605, "along c": 1.601}}, "structure": {"cell": {"a": 11.141, "b": 8.117, "c": 11.974}, "sites": [["K", "4a", 0, 0, 0], ["K", "4a", 0, 0, 0.4725], ["K", "4b", 0.25, 0.0496, 0.6876], ["K", "4b", 0.25, 0.2422, 0.9696], ["Ba", "4b", 0.25, 0.0033, 0.2255], ["Si", "4b", 0.25, 0.2725, 0.4274], ["Si", "8c", 0.0266, 0.3028, 0.246], ["O", "4a", 0, 0, 0.7172], ["O", "4b", 0.25, 0.0814, 0.4619], ["O", "4b", 0.25, 0.4079, 0.5235], ["O", "8c", 0.0856, 0.2248, 0.1362], ["O", "8c", 0.0923, 0.2782, 0.7971], ["O", "8c", 0.132, 0.3065, 0.3452]], "relaxed_in": "r²SCAN", "starting_structure": "a calculated one from the Materials Project"}, "ground_state": {"method": "r²SCAN", "program": "dft", "energy_above_hull_meV_per_atom": 0, "magnetic_order": "none"}, "notes_on_the_results": {"notes": ["The electrons' response keeps r²SCAN's own gap, which is about 5.0 eV on its k-mesh, though a mesh can miss the band edges. The cell is clamped, as above its acoustic resonances, so the part that a piezoelectric strain adds is left out.", "The product n³r is largest for about the same light and field as r.", "The ratio of n³r to the clamped permittivity along the field is largest for about the same light and field as r."]}, "run_times": {"this_property": ["r²SCAN DFPT Raman tensors and χ⁽²⁾ with their ground state (34 atoms, 18 k-points, further k-points of its own for the field's response): 2.1 min on 16 vCPUs (Intel Xeon).", "r²SCAN DFPT Γ-point phonons, permittivity and Born charges with their ground state (34 atoms, 18 k-points, further k-points of its own for the field's response): 1.9 min on 16 vCPUs (AMD EPYC).", "Together these used 64 vCPU-minutes."]}}